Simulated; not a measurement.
{"formula": "MgBe2H6", "space_group": "Ibam", "property": "electric field gradients and quadrupole couplings", "method": {"name": "r²SCAN", "program": "dft", "known_error": "In our tests on 74 crystals, 83 quadrupole couplings of various elements lay typically 10% from the measured ones, and within 25% four times in five, though small ones can be far off."}, "notes": ["The gradients are for atoms at rest. Vzz is the tensor's principal value of largest size. A coupling is the size of eQVzz/h, for the isotope's tabulated quadrupole moment Q (Stone, IAEA, INDC(NDS)-0833, 2021). A site's number counts its element's sites in the structure's order.", "Our tests had no ²H.", "The remaining notes are on the crystal's structure and ground state.", "The gap in r²SCAN is typically 20 to 30% too narrow, by our tests."], "caution": "Some of these results are doubtful; see the notes after them.", "structure": {"cell": {"a": 4.102, "b": 9.726, "c": 8.658}, "sites": [["Mg", "4a", 0, 0, 0.25], ["Be", "8j", 0.1837, 0.1766, 0], ["H", "8j", 0.1689, 0.8109, 0], ["H", "16k", 0.2267, 0.3959, 0.3652]], "relaxed_in": "r²SCAN", "starting_structure": "a calculated one from the Alexandria database"}, "values": {"sites": {"Mg": {"Vzz_1e21_V_per_m2": -0.13, "asymmetry": 0.07, "Vzz_axis": "along c", "isotope": "25Mg", "quadrupole_coupling_size_MHz": 0.627, "highest_NQR_line_MHz": 0.188}, "Be": {"Vzz_1e21_V_per_m2": -0.22, "asymmetry": 0.8, "isotope": "9Be", "quadrupole_coupling_size_MHz": 0.285, "highest_NQR_line_MHz": 0.157}, "H1": {"Vzz_1e21_V_per_m2": 1.22, "asymmetry": 0.46, "isotope": "2H", "quadrupole_coupling_size_MHz": 0.085, "highest_NQR_line_MHz": 0.073}, "H2": {"Vzz_1e21_V_per_m2": 1.19, "asymmetry": 0.31, "isotope": "2H", "quadrupole_coupling_size_MHz": 0.082, "highest_NQR_line_MHz": 0.068}}}, "ground_state": {"method": "r²SCAN", "program": "dft", "energy_above_hull_meV_per_atom": 22, "magnetic_order": "none"}, "notes_on_the_results": {"notes": ["Where the asymmetry is near 1, Vzz's sign and axis say little."]}, "run_times": {"this_property": ["r²SCAN single point with electric field gradients (18 atoms, 288 k-points): 7 s on 4 vCPUs (Intel Xeon)."]}}